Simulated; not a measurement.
{"formula": "BaCaTe2", "space_group": "Pmmn", "property": "spin–orbit splittings at the band edges", "method": {"name": "r²SCAN with spin–orbit coupling", "program": "dft", "known_error": "In our tests on 11 semiconductors with no atom heavier than tellurium, r²SCAN's split-off energies were typically 5% under the measured ones (in Carrier and Wei, arXiv:cond-mat/0403409), while its gaps are usually too narrow, and its spin splittings have had only one test against measurement (Sakano et al., arXiv:1205.3005)."}, "notes": ["The bands, and so the gap, were made self-consistent with spin–orbit coupling, with no atom moved.", "The crystal has an inversion, which with time reversal keeps every level twofold, so no band's spins are split.", "The remaining notes are on the crystal's structure and ground state.", "The gap in r²SCAN+rVV10 is typically 20 to 30% too narrow, by our tests.", "With spin–orbit coupling a gap in r²SCAN+rVV10 is usually too narrow, so it needn't be nearer the real one than the gap without."], "caution": "The crystal's structure or ground state is in some doubt; see the notes after the results.", "structure": {"origin_choice": 2, "cell": {"a": 4.689, "b": 6.768, "c": 9.477}, "sites": [["Ba", "2a", 0.25, 0.25, 0.1304], ["Ca", "2a", 0.25, 0.25, 0.6202], ["Te", "2b", 0.25, 0.75, 0.1448], ["Te", "2b", 0.25, 0.75, 0.6054]], "relaxed_in": "r²SCAN+rVV10", "starting_structure": "a calculated one from the Alexandria database"}, "values": {"r²SCAN_gap_without_the_coupling_eV": 1.87, "r²SCAN_gap_with_the_coupling_eV": 1.61, "valence_top_at": "Γ", "conduction_bottom_at": "Γ", "valence_spin_splitting_meV": 0, "valence_spin_splitting_coefficient_α_eV_Å": 0, "conduction_spin_splitting_meV": 0, "conduction_spin_splitting_coefficient_α_eV_Å": 0}, "ground_state": {"method": "r²SCAN+rVV10", "program": "dft", "energy_above_hull_meV_per_atom": 39, "magnetic_order": "none"}, "notes_on_the_results": {"notes": ["Without the coupling, the valence edge at Γ has three levels within 64 meV. With it, the second pair of levels there lies 42 meV lower than the first, and the third 683 meV lower. The closest fit to one threefold level has a split-off energy of 660 meV. That doesn't count as a value, since without the coupling another level lies 604 meV lower, and the coupling here may be strong enough to mingle the two.", "Without the coupling, the conduction edge isn't a threefold level that lies clear of the other bands, so it gets no split-off energy.", "The remaining notes are on the crystal's structure and ground state.", "Another structure of this formula, one from Alexandria in space group R-3m, lies 13 meV per atom below the crystal."]}, "run_times": {"this_property": ["r²SCAN single point, 2 runs (8 atoms): 7 s (36 k-points) and 9 s (120 k-points) on 4 vCPUs (AMD EPYC).", "r²SCAN single point with band energies, 2 runs (8 atoms, 36 k-points): 8 s (bands at 8 k-points) and 20 s (bands at 69 k-points) on 4 vCPUs (AMD EPYC).", "r²SCAN+SOC single point with band energies (8 atoms, 36 k-points, with a search for the band edges over many further k-points): 16 s on 16 vCPUs (AMD EPYC).", "Together these used 7.2 vCPU-minutes."]}}